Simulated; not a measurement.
{"formula": "Sc6SiSe2S3", "space_group": "C2/m", "property": "Bader charges", "method": {"name": "r²SCAN, with Bader's analysis of the density", "program": "our DFT code", "known_error": "In our tests on over 100 crystals, our DFT code's and VASP's mean charges of an element differed by 0.01 e in the median, and by about 0.3 e at most, in perchlorates, where our DFT code's match a calculation with all the electrons."}, "notes": ["A Bader charge is not an oxidation state: in a salt it's usually smaller, and in an alloy it also counts how the atoms share the space.", "Our own script averages the atoms' charges, and gives any maximum of the density on a bond between two like atoms of a non-metal or metalloid to those atoms.", "Electrons between the atoms, as in an electride, count as an atom's unless the density has a maximum there."], "values": {"mean_charges_e": {"Sc": 1.62, "Si": -2.01, "Se": -1.45, "S": -1.6}, "mean_basin_volumes_Å3": {"Sc": 11.1, "Si": 28.8, "Se": 28.4, "S": 25.6}}, "structure": {"cell": {"a": 6.551, "b": 11.356, "c": 6.531, "beta": 109.51}, "sites": [["Sc", "4i", 0.2315, 0, 0.7421], ["Sc", "8j", 0.2449, 0.1583, 0.2595], ["Si", "2a", 0, 0, 0], ["Se", "4g", 0, 0.3334, 0], ["S", "2d", 0, 0.5, 0.5], ["S", "4h", 0, 0.1707, 0.5]], "relaxed_in": "r²SCAN", "starting_structure": "a calculated one from the Alexandria database"}, "ground_state": {"method": "r²SCAN", "program": "our DFT code", "energy_above_hull_meV_per_atom": 21, "magnetic_order": "none"}, "run_times": {"this_property": ["Our DFT code, r²SCAN single point with Bader charges (12 atoms, 448 k-points): 15 s on 16 vCPUs (AMD EPYC)."]}}